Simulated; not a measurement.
{"formula": "Tl2PdICl3", "space_group": "Amm2", "property": "effective masses", "method": {"name": "r²SCAN+rVV10 without spin–orbit coupling or phonons, as the bare bands' conductivity masses, averaged over each edge's carriers at 300 K", "program": "The DFT code and BoltzTraP2 26.3.1"}, "notes": ["A carrier's mass is the harmonic mean over directions.", "The distance to the next band is the least at one k-point, among the states within 0.1 eV of the edge.", "Spin–orbit coupling on its heavy atoms can change the masses markedly.", "Coordinates of k are in the reciprocal axes of the conventional cell.", "The remaining notes are on the crystal's structure and ground state.", "With spin–orbit coupling a gap in r²SCAN+rVV10 is usually too narrow, so it needn't be nearer the real one than the gap without."], "caution": "Some of these results are doubtful; see the notes after them.", "values": {"electron_mass_mₑ": 0.72, "electron_masses_by_direction_mₑ": {"along c": 0.44, "along b": 0.6, "along a": 3.8}, "electron_density_of_states_mass_mₑ": 0.93, "effective_density_of_conduction_states_at_300_K_per_cm3": 2.3e+19, "conduction_bottom_at": "zone-boundary point k = (0, 1, 0)", "distance_to_the_next_conduction_band_eV": 2.73, "hole_mass_mₑ": 0.61, "hole_masses_by_direction_mₑ": {"along a": 0.49, "along b": 0.52, "along c": 1.1}, "hole_density_of_states_mass_mₑ": 0.59, "effective_density_of_valence_states_at_300_K_per_cm3": 1.1e+19, "valence_top_at": "Γ", "distance_to_the_next_valence_band_eV": 0.11}, "structure": {"cell": {"a": 4.234, "b": 10.806, "c": 9.629}, "sites": [["Tl", "4d", 0, 0.2302, 0], ["Pd", "2b", 0.5, 0, 0.2542], ["I", "2b", 0.5, 0, 0.5237], ["Cl", "2b", 0.5, 0, 0.0085], ["Cl", "4e", 0.5, 0.2139, 0.2528]], "relaxed_in": "r²SCAN+rVV10", "starting_structure": "a calculated one, made by putting other elements into a structure from the Materials Project or the Crystallography Open Database and relaxing it with the learned potential PET-OMat"}, "ground_state": {"method": "r²SCAN+rVV10", "program": "dft", "energy_above_hull_meV_per_atom": 37, "magnetic_order": "none"}, "notes_on_the_results": {"notes": ["The gap of these bands, 0.81 eV, is well under HSE06's with spin–orbit coupling, 1.52, so their edges may be other states than the real ones, or have other shapes.", "The remaining notes are on the crystal's structure and ground state.", "In our tests on compounds of Rh, Ir, Pd, Pt or Au with oxygen or a halogen, so narrow a gap in r²SCAN+rVV10 was typically 45 to 65% narrower than HSE06's, which may itself be too wide."], "on_the_method": {"known_error": "These bands' gap is far from HSE06's, which our tests don't cover, and a light band's mass can then be off by a factor of two or more."}}, "run_times": {"this_property": ["r²SCAN+rVV10 single point with band energies, 2 runs (7 atoms, 120 k-points): 25 s (bands at 52 k-points) and 26 s (bands at 67 k-points) on 4 vCPUs (Intel Xeon).", "r²SCAN+rVV10 single point with band energies, 4 runs (7 atoms, 120 k-points): from 11 s (bands at 187 k-points) to 27 s (bands at 320 k-points) on 16 vCPUs, summing to 69 s.", "BoltzTraP2, band interpolation and Boltzmann transport (7 atoms, 3 bands, 514 irreducible k-points): 15 s on 4 vCPUs (AMD EPYC).", "Together these used 23 vCPU-minutes."]}}